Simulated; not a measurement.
{"formula": "Cs3NaCr2O8", "space_group": "P-3m1", "property": "spin–orbit splittings at the band edges", "method": {"name": "r²SCAN with spin–orbit coupling", "program": "dft", "known_error": "In our tests on 11 semiconductors with no atom heavier than tellurium, r²SCAN's split-off energies were typically 5% under the measured ones (in Carrier and Wei, arXiv:cond-mat/0403409), while its gaps are usually too narrow, and its spin splittings have had only one test against measurement (Sakano et al., arXiv:1205.3005)."}, "notes": ["The bands, and so the gap, were made self-consistent with spin–orbit coupling, with no atom moved.", "The crystal has an inversion, which with time reversal keeps every level twofold, so no band's spins are split.", "The remaining notes are on the crystal's structure and ground state.", "In a chromate or an alkali metal's vanadate, the gap in r²SCAN can be too wide, as four were by 15 to 23% in our tests."], "values": {"r²SCAN_gap_without_the_coupling_eV": 3.33, "r²SCAN_gap_with_the_coupling_eV": 3.33, "valence_top_at": "K", "conduction_bottom_at": "K", "valence_spin_splitting_meV": 0, "valence_spin_splitting_coefficient_α_eV_Å": 0, "conduction_spin_splitting_meV": 0, "conduction_spin_splitting_coefficient_α_eV_Å": 0}, "structure": {"cell": {"a": 6.166, "c": 8.122}, "sites": [["Cs", "1a", 0, 0, 0], ["Cs", "2d", "1/3", "2/3", 0.3218], ["Na", "1b", 0, 0, 0.5], ["Cr", "2d", "1/3", "2/3", 0.7551], ["O", "2d", "1/3", "2/3", 0.9549], ["O", "6i", 0.1878, 0.8122, 0.6858]], "relaxed_in": "r²SCAN", "starting_structure": "a calculated one, made by putting other elements into a structure from the Materials Project or the Crystallography Open Database and relaxing it with the learned potential PET-OMat"}, "ground_state": {"method": "r²SCAN", "program": "dft", "energy_above_hull_meV_per_atom": 4, "magnetic_order": "none"}, "notes_on_the_results": {"notes": ["Without the coupling, neither edge is a threefold level that lies clear of the other bands, so no split-off energy is given."]}, "run_times": {"this_property": ["r²SCAN+SOC single point with band energies (14 atoms, 36 k-points, with a search for the band edges over many further k-points): 14 s on 16 vCPUs (AMD EPYC)."]}}